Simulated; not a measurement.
{"series": "on several surfaces: first HfCl₄ binds at X–H and loses Cl as HCl; then the grafted group loses Cl as HCl to another X–H; and in this step the grafted group loses Cl as HCl to another X–H", "what_changes": "the surface", "about": "These values are gathered from the members' own records, and the series may have further members that aren't given here. A pair of members is compared in the methods that have both. The methods disagree on it if two put it in opposite orders, each by more than any stated margin, and it's otherwise too close to tell if one is within that margin. Signs are counted likewise. A percentage is null where the mean size is within the margin. Agreement between methods doesn't show that they're right.", "quantities": [{"quantity": "the barrier from the lowest earlier minimum on the surface to the saddle, in eV"}, {"quantity": "the largest rise on the whole way from the reactants to the products, any desorption included, in eV", "methods_and_checks": ["Plane-wave PAW DFT on slabs in the DFT code, with no zero-point terms. A learned potential proposed the structures, r²SCAN+rVV10 converged them, and any other method is a single point on those. This sort of step missed our check against measurements. Against 4 measured apparent activation energies, of silanes with silica's OH and of water with Al–CH₃, with zero-point terms added, r²SCAN+rVV10 was off by 0.27 eV on average (31% of their mean size), and too low in 2. On the same structures the error was 0.26 eV (30%) in HSE06-D3(BJ), 0.28 eV (33%) in rev-vdW-DF2, 0.48 eV (56%) in RPBE. Of 5 differences over 0.3 eV between those cases, r²SCAN+rVV10 had the right sign in 3, and was off by 0.45 eV (55%) on average. One reference was measured in supercritical CO₂, and one is our slope through two measured rates. No barrier of a metal precursor, or on a nitride, was checked. As a rough test of energies, one molecule's ligand exchanges in r²SCAN+rVV10 released this share of a whole cycle's measured heat, which includes the film's condensation: 72% for Al₂O₃. RPBE has no dispersion term, so can put a state that dispersion binds, as it does a large adsorbed molecule, far too high. The methods' agreement is therefore also counted without it."], "members": [{"member": "amorphous SiO₂ with 4.1 OH per nm²", "note": "Its first exchange was kept to paired silanols, and so may be at another site than that exchange's own record has. It lies at whichever site of one amorphous patch its own search chose, so a difference from another member can be that of their sites.", "r²SCAN+rVV10": 1.32, "HSE06-D3(BJ)": 1.3, "rev-vdW-DF2": 1.17, "RPBE": 0.87, "ωB97M-V": 1.27}, {"member": "hydroxylated monoclinic HfO₂(001), with 7.6 bridging OH per nm²", "note": "Its own record lists a doubt. Its step draws two distant sites together, and its energies may be far lower at a closer pair.", "r²SCAN+rVV10": 1.88, "HSE06-D3(BJ)": 1.85, "rev-vdW-DF2": 1.57, "RPBE": 0.81, "ωB97M-V": 1.92}, {"member": "hydroxylated α-Al₂O₃(0001), with 15.3 bridging OH per nm²", "note": "Its own record lists a doubt. Its step draws two distant sites together, and its energies may be far lower at a closer pair. Its largest rise ends at a product far above its lowest.", "r²SCAN+rVV10": 2.42, "HSE06-D3(BJ)": 2.4, "rev-vdW-DF2": 2.21, "RPBE": 1.66, "ωB97M-V": 2.44}], "agreement": {"margin": 0.03, "all methods but RPBE": {"on_each_member's_sign": {"agree": 3, "disagree": 0}, "on_each_pair's_order": {"agree": 3, "disagree": 0}}, "all methods": {"on_each_member's_sign": {"agree": 3, "disagree": 0}, "on_each_pair's_order": {"agree": 2, "disagree": 1}}, "HSE06-D3(BJ) against r²SCAN+rVV10": {"on_each_member's_sign": {"agree": 3, "disagree": 0}, "on_each_pair's_order": {"agree": 3, "disagree": 0}, "mean_difference": -0.0233, "mean_absolute_difference_as_percent_of_the_mean_size": 1.2, "mean_absolute_difference_in_changes_between_members_as_percent_of_their_mean_size": 0.9}, "rev-vdW-DF2 against r²SCAN+rVV10": {"on_each_member's_sign": {"agree": 3, "disagree": 0}, "on_each_pair's_order": {"agree": 3, "disagree": 0}, "mean_difference": -0.223, "mean_absolute_difference_as_percent_of_the_mean_size": 11.9, "mean_absolute_difference_in_changes_between_members_as_percent_of_their_mean_size": 14.5}, "ωB97M-V against r²SCAN+rVV10": {"on_each_member's_sign": {"agree": 3, "disagree": 0}, "on_each_pair's_order": {"agree": 3, "disagree": 0}, "mean_difference": 0.00333, "mean_absolute_difference_as_percent_of_the_mean_size": 2.0, "mean_absolute_difference_in_changes_between_members_as_percent_of_their_mean_size": 8.2}, "RPBE against r²SCAN+rVV10": {"on_each_member's_sign": {"agree": 3, "disagree": 0}, "on_each_pair's_order": {"agree": 2, "disagree": 1}, "mean_difference": -0.76, "mean_absolute_difference_as_percent_of_the_mean_size": 40.6, "mean_absolute_difference_in_changes_between_members_as_percent_of_their_mean_size": 56.4}}}, {"quantity": "the reaction energy, in eV", "methods_and_checks": ["Plane-wave PAW DFT on slabs in the DFT code, with no zero-point terms. A learned potential proposed the structures, r²SCAN+rVV10 converged them, and any other method is a single point on those. This sort of step missed our check against measurements. Against 4 measured apparent activation energies, of silanes with silica's OH and of water with Al–CH₃, with zero-point terms added, r²SCAN+rVV10 was off by 0.27 eV on average (31% of their mean size), and too low in 2. On the same structures the error was 0.26 eV (30%) in HSE06-D3(BJ), 0.28 eV (33%) in rev-vdW-DF2, 0.48 eV (56%) in RPBE. Of 5 differences over 0.3 eV between those cases, r²SCAN+rVV10 had the right sign in 3, and was off by 0.45 eV (55%) on average. One reference was measured in supercritical CO₂, and one is our slope through two measured rates. No barrier of a metal precursor, or on a nitride, was checked. As a rough test of energies, one molecule's ligand exchanges in r²SCAN+rVV10 released this share of a whole cycle's measured heat, which includes the film's condensation: 72% for Al₂O₃. RPBE has no dispersion term, so can put a state that dispersion binds, as it does a large adsorbed molecule, far too high. The methods' agreement is therefore also counted without it."], "members": [{"member": "amorphous SiO₂ with 4.1 OH per nm²", "note": "Its first exchange was kept to paired silanols, and so may be at another site than that exchange's own record has. It lies at whichever site of one amorphous patch its own search chose, so a difference from another member can be that of their sites.", "r²SCAN+rVV10": 1.32, "HSE06-D3(BJ)": 1.3, "rev-vdW-DF2": 1.17, "RPBE": 0.86, "ωB97M-V": 1.27}, {"member": "hydroxylated monoclinic HfO₂(001), with 7.6 bridging OH per nm²", "note": "Its own record lists a doubt. Its step draws two distant sites together, and its energies may be far lower at a closer pair.", "r²SCAN+rVV10": 1.88, "HSE06-D3(BJ)": 1.85, "rev-vdW-DF2": 1.57, "RPBE": 0.76, "ωB97M-V": 1.92}, {"member": "hydroxylated α-Al₂O₃(0001), with 15.3 bridging OH per nm²", "note": "Its own record lists a doubt. Its step draws two distant sites together, and its energies may be far lower at a closer pair. Its largest rise ends at a product far above its lowest.", "r²SCAN+rVV10": 1.56, "HSE06-D3(BJ)": 1.55, "rev-vdW-DF2": 1.39, "RPBE": 0.91, "ωB97M-V": 1.59}], "agreement": {"margin": 0.03, "all methods but RPBE": {"on_each_member's_sign": {"agree": 3, "disagree": 0}, "on_each_pair's_order": {"agree": 3, "disagree": 0}}, "all methods": {"on_each_member's_sign": {"agree": 3, "disagree": 0}, "on_each_pair's_order": {"agree": 1, "disagree": 2}}, "HSE06-D3(BJ) against r²SCAN+rVV10": {"on_each_member's_sign": {"agree": 3, "disagree": 0}, "on_each_pair's_order": {"agree": 3, "disagree": 0}, "mean_difference": -0.02, "mean_absolute_difference_as_percent_of_the_mean_size": 1.3, "mean_absolute_difference_in_changes_between_members_as_percent_of_their_mean_size": 3.6}, "rev-vdW-DF2 against r²SCAN+rVV10": {"on_each_member's_sign": {"agree": 3, "disagree": 0}, "on_each_pair's_order": {"agree": 3, "disagree": 0}, "mean_difference": -0.21, "mean_absolute_difference_as_percent_of_the_mean_size": 13.2, "mean_absolute_difference_in_changes_between_members_as_percent_of_their_mean_size": 28.6}, "ωB97M-V against r²SCAN+rVV10": {"on_each_member's_sign": {"agree": 3, "disagree": 0}, "on_each_pair's_order": {"agree": 3, "disagree": 0}, "mean_difference": 0.00667, "mean_absolute_difference_as_percent_of_the_mean_size": 2.5, "mean_absolute_difference_in_changes_between_members_as_percent_of_their_mean_size": 16.1}, "RPBE against r²SCAN+rVV10": {"on_each_member's_sign": {"agree": 3, "disagree": 0}, "on_each_pair's_order": {"agree": 1, "disagree": 2}, "mean_difference": -0.743, "mean_absolute_difference_as_percent_of_the_mean_size": 46.8, "mean_absolute_difference_in_changes_between_members_as_percent_of_their_mean_size": 117.9}}}]}